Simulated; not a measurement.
{"formula": "CrFe5Ir6", "space_group": "Immm", "property": "Bader charges", "method": {"name": "r²SCAN, with Bader's analysis of the density", "program": "our DFT code", "known_error": "In our tests on over 100 crystals, our DFT code's and VASP's mean charges of an element differed by 0.01 e in the median, and by about 0.3 e at most, in perchlorates, where our DFT code's match a calculation with all the electrons."}, "notes": ["A Bader charge is not an oxidation state: in a salt it's usually smaller, and in an alloy it also counts how the atoms share the space.", "Our own script averages the atoms' charges, and gives any maximum of the density on a bond between two like atoms of a non-metal or metalloid to those atoms.", "Electrons between the atoms, as in an electride, count as an atom's unless the density has a maximum there.", "The values leave out spin–orbit coupling.", "The remaining notes are on the crystal's structure and ground state.", "r²SCAN puts the magnetic metals Cr, Fe and Co too low in energy beside many of their compounds, so one that has been made can seem unstable, most of all where that element is among its competing phases.", "r²SCAN can give a metal moments that are too large, or that the real one lacks, and can choose the wrong order."], "caution": "The crystal's structure or ground state is in some doubt; see the notes after the results.", "values": {"mean_charges_e": {"Cr": 1.06, "Fe": 0.77, "Ir": -0.82}, "mean_basin_volumes_Å3": {"Cr": 9.1, "Fe": 9.4, "Ir": 17.4}}, "structure": {"cell": {"a": 3.953, "b": 6.877, "c": 11.83}, "sites": [["Cr", "2a", 0, 0, 0], ["Fe", "2d", 0.5, 0, 0.5], ["Fe", "4i", 0, 0, 0.33], ["Fe", "4j", 0.5, 0, 0.1618], ["Ir", "4h", 0, 0.2462, 0.5], ["Ir", "8l", 0, 0.253, 0.167]], "relaxed_in": "r²SCAN", "starting_structure": "a calculated one from the Alexandria database"}, "ground_state": {"method": "r²SCAN", "program": "our DFT code", "energy_above_hull_meV_per_atom": 28, "magnetic_order": "antiferromagnetic"}, "notes_on_the_results": {"notes": ["The remaining notes are on the crystal's structure and ground state.", "In its magnetic order, a distortion shifts atoms by up to 0.06 Å, which is averaged out in the structure that is given."]}, "run_times": {"this_property": ["Our DFT code, r²SCAN single point with Bader charges (24 atoms, 288 k-points, spin-polarised): 2.0 min on 16 vCPUs (AMD EPYC)."]}}